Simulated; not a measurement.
{"formula": "Hf2PdSi2", "space_group": "Immm", "property": "electric field gradients and quadrupole couplings", "method": {"name": "r²SCAN", "program": "our DFT code", "known_error": "In our tests on 74 crystals, 83 quadrupole couplings of various elements lay typically 10% from the measured ones, and within 25% four times in five, though small ones can be far off."}, "notes": ["The gradients are for atoms at rest. Vzz is the tensor's principal value of largest size. A coupling is the size of eQVzz/h, for the isotope's tabulated quadrupole moment Q (Stone, IAEA, INDC(NDS)-0833, 2021).", "Spin–orbit coupling is left out, which can move the gradients at and beside Hf. In our tests it moved some heavy elements' by next to nothing, and Bi's in Bi₂Se₃ by over half.", "The gradient at Pd is what is left of large parts that cancel. In our repeats of gradients over 0.3 × 10²¹ V/m² that passed our other checks, our DFT code's and VASP's sizes differed by over a quarter at 3 of 36 sites of Pd and 12 of 55 of Pt."], "caution": "Some of these results are doubtful; see the notes after them.", "structure": {"cell": {"a": 3.793, "b": 5.371, "c": 8.087}, "sites": [["Hf", "4i", 0, 0, 0.2962], ["Pd", "2b", 0, 0.5, 0.5], ["Si", "4g", 0, 0.2812, 0]], "relaxed_in": "r²SCAN", "starting_structure": "a calculated one from the Alexandria database"}, "values": {"sites": {"Hf": {"Vzz_1e21_V_per_m2": -6.47, "asymmetry": 0.02, "Vzz_axis": "along c", "isotope": "177Hf", "quadrupole_coupling_size_MHz": 527, "highest_NQR_line_MHz": 113}, "Pd": {"Vzz_1e21_V_per_m2": -5.53, "asymmetry": 0.29, "isotope": "105Pd", "quadrupole_coupling_size_MHz": 88.2, "highest_NQR_line_MHz": 26.1}, "Si": {"Vzz_1e21_V_per_m2": 3.39, "asymmetry": 0.25}}}, "ground_state": {"method": "r²SCAN", "program": "our DFT code", "energy_above_hull_meV_per_atom": 47, "magnetic_order": "none"}, "notes_on_the_results": {"notes": ["At Pd and Si, a coarser mesh of k-points may change the gradient by up to a quarter, or by 0.04 × 10²¹ V/m² where it is small."]}, "run_times": {"this_property": ["Our DFT code, r²SCAN single point with electric field gradients (5 atoms, 5,184 k-points): 14 s on 16 vCPUs (Intel Xeon).", "Our DFT code, r²SCAN single point with electric field gradients (5 atoms, 2,304 k-points): 26 s on 4 vCPUs (Intel Xeon).", "Together these used 5.5 vCPU-minutes."]}}